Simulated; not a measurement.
{"subject": "A step of wet etching: the Si–O bond of Si(OH)F₂–OSiH₃, attacked in water by HF₂⁻ with NH₄⁺, with 3 further water molecules", "context": "The cluster is a free molecule that stands for one site of SiO₂, with no lattice to hold it. The etchant is met in buffered HF. Clusters and etchants are crossed systematically, so this needn't be a workable etch, and one step's rate isn't a film's etch rate.", "cluster_smiles": "O[Si:1](F)(F)[O:2][SiH3]", "etchant_smiles": "[F-:3].F.[NH4+]", "numbered_atoms": "1 is the centre, 2 leaves it, and 3 or an atom like it attacks. Protons on N, O, S and halogens are free to move, so the names are of the starting forms.", "total_charge": 0, "method": {"search": "A learned potential (OrbMol-v2), with a correction for the solvent that we fitted to DFT, searched at random for the complexes, intermediates and saddles, with protons passing directly or by way of the other molecules. It kept only paths on which the named etchant breaks the named bond, though a water may bind the centre too, and which leave the cluster's other bonds whole. So an attack by another of the molecules, on another bond or on a capping group may be faster. Most of that search ran on a quicker network that we taught to copy the potential, which then refined the lowest. All structures are closed shells, so no path by way of radicals, or of the solid's own electrons and holes, was searched.", "structures_and_vibrations": "B3LYP-D4 in PySCF, in a C-PCM continuum of water with SMD's radii (but at least 2 Å for metals), then converged the lowest candidates, followed each saddle downhill to both its ends by relaxations in short steps, and gave the vibrations, by differences of its forces. Its basis is def2-SVP on H to F, and def2-TZVP on heavier atoms without the main groups' f functions, with diffuse functions on N, chalcogens and halogens. Every structure, vibration and energy here is from DFT or beyond. ", "energies": "Final energies are single points by PySCF, in the def2-TZVPD basis with density fitting, in SMD's continuum of water at 25 °C, with SMD18's radii for Br and I and at least 2 Å for each metal. Elements past Kr have def2's scalar-relativistic core potentials, and there is no other relativity, no spin–orbit coupling and no counterpoise correction. The second continuum is C-PCM, with 1.2 times the van der Waals radii (1.32 Å for H, and at least 2.4 Å for metals) and no surface tensions. The values in a vacuum are on the same structures. There most ions with two or more negative charges don't bind their last electrons, which only the basis holds in. CCSD(T) is a composite estimate of its basis limit in a vacuum, with ωB97M-V's solvation energy added: Hartree–Fock in quadruple zeta, MP2's correlation extrapolated from triple and quadruple zeta (both by PySCF), and Psi4's DLPNO-CCSD(T) less its local MP2 in triple zeta, with its normal cut-offs, but for a tight one on pairs and looser ones on triples. The bases are jun-cc-pV(n+d)Z for H, B to F and Al to Cl, cc-pwCVnZ for the d block, and aug-cc-pwCVnZ less its highest diffuse shell for the heavier p block, with core potentials from Cu on. The d block's outer cores and the heavier p block's d shells are correlated, and other cores are frozen. On 14 small reactions of ours, the local approximation was 0.014 eV (0.6% of their mean size) from canonical CCSD(T) on average, and at most 0.04 eV (3%), and bound every complex a little too weakly.", "charges_and_bond_orders": "Charges, Wiberg's bond orders (both in intrinsic atomic orbitals) and frontier levels are ωB97M-V's in SMD. Atoms are numbered by their lines in that point's own structure, and angles are in degrees.", "free_energies": "A free energy adds to each method's energy the zero-point and thermal terms of a rigid rotor and harmonic oscillator, with Grimme's free-rotor entropy for soft modes, at 1 mol/L. Each state is the lowest arrangement that was found for it, with no symmetry number or entropy of conformers, so values are for one bond. Changes of conformer and of hydrogen bonds, the moves of protons away from an intermediate's centre or within the reactants' and products' complexes, and a metal's uptake of water are all taken to be fast.", "barriers_and_rates": "The barrier is the largest rise in free energy along the path, from the separate reactants, their complex, or any intermediate that is reached before that rise's top. B3LYP-D4, with estimated thermal terms, judges which minima off the path are so reached. But where such a minimum seemed deep enough to raise the barrier, and its way in lay within about 30 kJ/mol of that top, ωB97M-V at 25 °C settles it for all methods. Every method's barrier is along the path that is lowest by ωB97M-V, which needn't be its own lowest. Rates are Eyring's, with no tunnelling or recrossing. The continuum is that of pure water at 25 °C at every temperature, which is a rough stand-in for a hot or concentrated bath, and its own entropy is counted in the energy. Bringing molecules together costs a gas's entropy here, so a barrier from the separate reactants probably grows too fast with temperature, by roughly 15 kJ/mol in 100 K, and these rates give no reliable activation energy."}, "known_errors": "These calculations missed their check against measurements, in every method. On 31 measured rates of molecules in water, ωB97M-V's barriers are 13 kJ/mol (17%) off on average, which is over a hundredfold in rate. It orders 49 of 53 clearly different pairs of molecules' rates rightly, but its differences are about as far off as the measured ones are large. Against 19 etch rates of Si, Ge and their compounds, each taken as one site's barrier, it's 27 kJ/mol (30%) off, and orders only 16 of 21 clear pairs rightly, so it doesn't predict selectivities. Its 22 activation energies are 30 kJ/mol (51%) too low on average. No molecule tested an oxidation, fluoride's attack on Si, or any bond of Si or Ge but Si–O, and nothing tested HfO₂, ZrO₂, a low-k film or any III–V compound but AlN. For Si–O bonds, ωB97M-V's barriers are 13 kJ/mol (19%) too high on average for four methylsiloxanes with H₃O⁺ and OH⁻, but 30 (30%) too low against six etch rates of silica. In our own tests, three new searches in place of the one, with an earlier and less thorough way of following them up, moved 102 barriers by 4 kJ/mol (6%) on average, 13 of them by over 10, and by at most 26. Converging and vibrating the structures again in a triple-zeta basis on every atom moved 21 smaller cases' barriers by 1.2 kJ/mol (1.4%) on average, and by at most 4. The forces leave out the grid's response. Adding it, on a finer grid, moved 34 structures' free energies by 0.3 kJ/mol on average (0.4% of a typical barrier), and by at most 3.", "separate_reactants": {"about": "The zero of every level is the cluster alone at 1 mol/L, and the etchant together with its waters at 1 mol/L, each in the continuum. That leaves out the coming together of HF₂⁻ and NH₄⁺ from a dilute bath, whose free energy is +11 kJ/mol by ωB97M-V at 1 mol/L, from three waters round each.", "cluster": {"centre": "Si2", "centre's_charge": 2.09, "centre's_neighbours": [{"atoms": "Si2–O5", "group": "O(Si), which leaves", "length_ang": 1.585, "bond_order": 0.78, "charge": -1.02, "hydrogen_bonds_accepted": 0}, {"atoms": "Si2–O1", "group": "OH", "length_ang": 1.609, "bond_order": 0.79, "charge": -0.91, "hydrogen_bonds_accepted": 0, "angle_from_the_leaving_atom": 111}, {"atoms": "Si2–F3", "group": "F", "length_ang": 1.598, "bond_order": 0.64, "charge": -0.58, "hydrogen_bonds_accepted": 0, "angle_from_the_leaving_atom": 110}, {"atoms": "Si2–F4", "group": "F", "length_ang": 1.598, "bond_order": 0.64, "charge": -0.58, "hydrogen_bonds_accepted": 0, "angle_from_the_leaving_atom": 110}], "highest_filled_eV": -11.554, "lowest_empty_eV": 0.622, "imaginary_modes_counted_as_real_per_cm": ["61i"]}, "etchant_with_its_waters": {"molecules": "HF₂⁻ + NH₄⁺ + 3 H₂O", "highest_filled_eV": -11.541}}, "mechanism": "associative: the centre takes a new group, and the bond breaks afterwards", "lowest_path_found": [{"point": "the reactants' complex", "molecules": "Si₂H₄O₂F₂ + HF₂⁻ + NH₄⁺ + 3 H₂O", "free_energy_at_25_C_kJ_per_mol": {"ωB97M-V": 20.4, "PBE0-D3(BJ)": 15.2, "r²SCAN-D4": 12.9, "LC-ωPBE-D3(BJ)": 20.1, "ωB97M-V in C-PCM": 20.2}, "energy_without_thermal_terms_by_ωB97M-V_kJ_per_mol": -40.4, "centre": "Si2", "centre's_charge": 2.06, "centre's_neighbours": [{"atoms": "Si2–O5", "group": "O(Si), which leaves", "length_ang": 1.588, "bond_order": 0.78, "charge": -1.02, "hydrogen_bonds_accepted": 0}, {"atoms": "Si2–O1", "group": "OH", "length_ang": 1.598, "bond_order": 0.82, "charge": -0.92, "hydrogen_bonds_accepted": 1, "angle_from_the_leaving_atom": 113}, {"atoms": "Si2–F3", "group": "F", "length_ang": 1.604, "bond_order": 0.63, "charge": -0.58, "hydrogen_bonds_accepted": 0, "angle_from_the_leaving_atom": 110}, {"atoms": "Si2–F4", "group": "F", "length_ang": 1.601, "bond_order": 0.64, "charge": -0.58, "hydrogen_bonds_accepted": 0, "angle_from_the_leaving_atom": 108}]}, {"point": "saddle 1", "what": "Between the two ends of its descents, Si2–F7 forms.", "unstable_mode_per_cm": "138i", "that_mode_mostly_changes": ["Si2–F7"], "free_energy_at_25_C_kJ_per_mol": {"ωB97M-V": 22.4, "PBE0-D3(BJ)": 29.7, "r²SCAN-D4": 22.0, "LC-ωPBE-D3(BJ)": 28.9, "ωB97M-V in C-PCM": 27.8}, "energy_without_thermal_terms_by_ωB97M-V_kJ_per_mol": -41.3, "centre": "Si2", "centre's_charge": 2.0, "centre's_neighbours": [{"atoms": "Si2–O5", "group": "O(Si), which leaves", "length_ang": 1.622, "bond_order": 0.73, "charge": -1.02, "hydrogen_bonds_accepted": 0}, {"atoms": "Si2–O1", "group": "OH", "length_ang": 1.619, "bond_order": 0.8, "charge": -0.93, "hydrogen_bonds_accepted": 0, "angle_from_the_leaving_atom": 122}, {"atoms": "Si2–F3", "group": "F", "length_ang": 1.645, "bond_order": 0.56, "charge": -0.62, "hydrogen_bonds_accepted": 0, "angle_from_the_leaving_atom": 98}, {"atoms": "Si2–F4", "group": "F", "length_ang": 1.617, "bond_order": 0.61, "charge": -0.59, "hydrogen_bonds_accepted": 0, "angle_from_the_leaving_atom": 116}, {"atoms": "Si2–F7", "group": "F", "length_ang": 2.134, "bond_order": 0.23, "charge": -0.58, "hydrogen_bonds_accepted": 3, "angle_from_the_leaving_atom": 84}]}, {"point": "intermediate 1", "what": "an adduct", "molecules": "Si₂H₄O₂F₃⁻ + HF + NH₄⁺ + 3 H₂O", "free_energy_at_25_C_kJ_per_mol": {"ωB97M-V": -6.1, "PBE0-D3(BJ)": -4.2, "r²SCAN-D4": -10.8, "LC-ωPBE-D3(BJ)": -3.1, "ωB97M-V in C-PCM": -5.1}, "energy_without_thermal_terms_by_ωB97M-V_kJ_per_mol": -71.9, "centre": "Si2", "centre's_charge": 2.0, "centre's_neighbours": [{"atoms": "Si2–O5", "group": "O(Si), which leaves", "length_ang": 1.669, "bond_order": 0.66, "charge": -1.02, "hydrogen_bonds_accepted": 1}, {"atoms": "Si2–O1", "group": "OH", "length_ang": 1.672, "bond_order": 0.69, "charge": -0.88, "hydrogen_bonds_accepted": 1, "angle_from_the_leaving_atom": 121}, {"atoms": "Si2–F3", "group": "F", "length_ang": 1.71, "bond_order": 0.5, "charge": -0.64, "hydrogen_bonds_accepted": 0, "angle_from_the_leaving_atom": 92}, {"atoms": "Si2–F4", "group": "F", "length_ang": 1.704, "bond_order": 0.49, "charge": -0.62, "hydrogen_bonds_accepted": 1, "angle_from_the_leaving_atom": 90}, {"atoms": "Si2–F8", "group": "F", "length_ang": 1.638, "bond_order": 0.6, "charge": -0.6, "hydrogen_bonds_accepted": 0, "angle_from_the_leaving_atom": 118}]}, {"point": "saddle 2", "what": "Between the two ends of its descents, Si2–F7 forms, H22 moves from O10 to O1, H26 moves from F7 to O12 and H27 moves from O12 to O10.", "unstable_mode_per_cm": "136i", "that_mode_mostly_changes": ["Si2–F7", "O12–H26"], "free_energy_at_25_C_kJ_per_mol": {"ωB97M-V": 32.0, "PBE0-D3(BJ)": 43.1, "r²SCAN-D4": 26.0, "LC-ωPBE-D3(BJ)": 40.5, "ωB97M-V in C-PCM": 36.9}, "energy_without_thermal_terms_by_ωB97M-V_kJ_per_mol": -39.8, "centre": "Si2", "centre's_charge": 1.96, "centre's_neighbours": [{"atoms": "Si2–O5", "group": "O(Si), which leaves", "length_ang": 1.702, "bond_order": 0.59, "charge": -1.02, "hydrogen_bonds_accepted": 1}, {"atoms": "Si2–O1", "group": "OH", "length_ang": 1.713, "bond_order": 0.62, "charge": -0.89, "hydrogen_bonds_accepted": 1, "angle_from_the_leaving_atom": 98}, {"atoms": "Si2–F3", "group": "F", "length_ang": 1.698, "bond_order": 0.5, "charge": -0.61, "hydrogen_bonds_accepted": 1, "angle_from_the_leaving_atom": 97}, {"atoms": "Si2–F4", "group": "F", "length_ang": 1.683, "bond_order": 0.53, "charge": -0.64, "hydrogen_bonds_accepted": 0, "angle_from_the_leaving_atom": 99}, {"atoms": "Si2–F7", "group": "FH", "length_ang": 2.234, "bond_order": 0.2, "charge": -0.53, "hydrogen_bonds_accepted": 0, "angle_from_the_leaving_atom": 177}, {"atoms": "Si2–F8", "group": "F", "length_ang": 1.68, "bond_order": 0.54, "charge": -0.62, "hydrogen_bonds_accepted": 0, "angle_from_the_leaving_atom": 97}], "other_changing_bonds": [{"atoms": "F7–H26", "length_ang": 1.079, "bond_order": 0.47}, {"atoms": "O12–H26", "length_ang": 1.291, "bond_order": 0.35}]}, {"point": "intermediate 2", "what": "an adduct", "molecules": "Si₂H₅O₂F₄⁻ + NH₄⁺ + 3 H₂O", "free_energy_at_25_C_kJ_per_mol": {"ωB97M-V": -23.2, "PBE0-D3(BJ)": -9.9, "r²SCAN-D4": -23.8, "LC-ωPBE-D3(BJ)": -15.8, "ωB97M-V in C-PCM": -17.0}, "energy_without_thermal_terms_by_ωB97M-V_kJ_per_mol": -100.7, "centre": "Si2", "centre's_charge": 1.97, "centre's_neighbours": [{"atoms": "Si2–O5", "group": "O(Si), which leaves", "length_ang": 1.735, "bond_order": 0.55, "charge": -1.02, "hydrogen_bonds_accepted": 1}, {"atoms": "Si2–O1", "group": "OH₂", "length_ang": 1.922, "bond_order": 0.38, "charge": -0.7, "hydrogen_bonds_accepted": 0, "angle_from_the_leaving_atom": 87}, {"atoms": "Si2–F3", "group": "F", "length_ang": 1.679, "bond_order": 0.53, "charge": -0.64, "hydrogen_bonds_accepted": 0, "angle_from_the_leaving_atom": 95}, {"atoms": "Si2–F4", "group": "F", "length_ang": 1.692, "bond_order": 0.52, "charge": -0.64, "hydrogen_bonds_accepted": 0, "angle_from_the_leaving_atom": 172}, {"atoms": "Si2–F7", "group": "F", "length_ang": 1.716, "bond_order": 0.48, "charge": -0.61, "hydrogen_bonds_accepted": 1, "angle_from_the_leaving_atom": 89}, {"atoms": "Si2–F8", "group": "F", "length_ang": 1.697, "bond_order": 0.51, "charge": -0.64, "hydrogen_bonds_accepted": 0, "angle_from_the_leaving_atom": 91}]}, {"point": "saddle 3", "what": "Between the two ends of its descents, H20 moves from O10 to O11 and H22 moves from O1 to O10.", "unstable_mode_per_cm": "668i", "that_mode_mostly_changes": ["O11–H20", "O10–H20"], "free_energy_at_25_C_kJ_per_mol": {"ωB97M-V": 6.4, "PBE0-D3(BJ)": 14.2, "r²SCAN-D4": -6.3, "LC-ωPBE-D3(BJ)": 9.1, "ωB97M-V in C-PCM": 16.4}, "energy_without_thermal_terms_by_ωB97M-V_kJ_per_mol": -63.2, "note": "By ωB97M-V, with the thermal terms, it lies under a neighbouring minimum, and so is no barrier from that side.", "centre": "Si2", "centre's_charge": 1.95, "centre's_neighbours": [{"atoms": "Si2–O5", "group": "O(Si), which leaves", "length_ang": 1.793, "bond_order": 0.5, "charge": -1.0, "hydrogen_bonds_accepted": 1}, {"atoms": "Si2–O1", "group": "OH", "length_ang": 1.779, "bond_order": 0.53, "charge": -0.86, "hydrogen_bonds_accepted": 1, "angle_from_the_leaving_atom": 92}, {"atoms": "Si2–F3", "group": "F", "length_ang": 1.707, "bond_order": 0.51, "charge": -0.66, "hydrogen_bonds_accepted": 0, "angle_from_the_leaving_atom": 176}, {"atoms": "Si2–F4", "group": "F", "length_ang": 1.696, "bond_order": 0.5, "charge": -0.65, "hydrogen_bonds_accepted": 0, "angle_from_the_leaving_atom": 90}, {"atoms": "Si2–F7", "group": "F", "length_ang": 1.745, "bond_order": 0.47, "charge": -0.62, "hydrogen_bonds_accepted": 1, "angle_from_the_leaving_atom": 88}, {"atoms": "Si2–F8", "group": "F", "length_ang": 1.713, "bond_order": 0.49, "charge": -0.64, "hydrogen_bonds_accepted": 0, "angle_from_the_leaving_atom": 89}], "other_changing_bonds": [{"atoms": "O1–H22", "length_ang": 1.454, "bond_order": 0.23}, {"atoms": "O10–H20", "length_ang": 1.19, "bond_order": 0.44}, {"atoms": "O10–H22", "length_ang": 1.057, "bond_order": 0.6}, {"atoms": "O11–H20", "length_ang": 1.231, "bond_order": 0.4}]}, {"point": "intermediate 3", "what": "an adduct", "molecules": "Si₂H₄O₂F₄²⁻ + NH₄⁺ + H₃O⁺ + 2 H₂O", "free_energy_at_25_C_kJ_per_mol": {"ωB97M-V": 11.2, "PBE0-D3(BJ)": 21.3, "r²SCAN-D4": 3.2, "LC-ωPBE-D3(BJ)": 17.3, "ωB97M-V in C-PCM": 22.9}, "energy_without_thermal_terms_by_ωB97M-V_kJ_per_mol": -71.6, "centre": "Si2", "centre's_charge": 1.95, "centre's_neighbours": [{"atoms": "Si2–O5", "group": "O(Si), which leaves", "length_ang": 1.796, "bond_order": 0.49, "charge": -0.97, "hydrogen_bonds_accepted": 1}, {"atoms": "Si2–O1", "group": "OH", "length_ang": 1.757, "bond_order": 0.56, "charge": -0.9, "hydrogen_bonds_accepted": 1, "angle_from_the_leaving_atom": 89}, {"atoms": "Si2–F3", "group": "F", "length_ang": 1.73, "bond_order": 0.47, "charge": -0.62, "hydrogen_bonds_accepted": 1, "angle_from_the_leaving_atom": 90}, {"atoms": "Si2–F4", "group": "F", "length_ang": 1.713, "bond_order": 0.49, "charge": -0.64, "hydrogen_bonds_accepted": 0, "angle_from_the_leaving_atom": 89}, {"atoms": "Si2–F7", "group": "F", "length_ang": 1.739, "bond_order": 0.47, "charge": -0.61, "hydrogen_bonds_accepted": 1, "angle_from_the_leaving_atom": 90}, {"atoms": "Si2–F8", "group": "F", "length_ang": 1.702, "bond_order": 0.52, "charge": -0.65, "hydrogen_bonds_accepted": 0, "angle_from_the_leaving_atom": 179}]}, {"point": "saddle 4", "what": "Between the two ends of its descents, H27 moves from O11 to O5.", "unstable_mode_per_cm": "524i", "that_mode_mostly_changes": ["O5–H27", "O11–H27"], "free_energy_at_25_C_kJ_per_mol": {"ωB97M-V": 3.7, "PBE0-D3(BJ)": 13.0, "r²SCAN-D4": -5.3, "LC-ωPBE-D3(BJ)": 9.1, "ωB97M-V in C-PCM": 12.0}, "energy_without_thermal_terms_by_ωB97M-V_kJ_per_mol": -70.9, "note": "By ωB97M-V, with the thermal terms, it lies under a neighbouring minimum, and so is no barrier from that side.", "centre": "Si2", "centre's_charge": 1.95, "centre's_neighbours": [{"atoms": "Si2–O5", "group": "O(Si), which leaves", "length_ang": 1.862, "bond_order": 0.43, "charge": -0.92, "hydrogen_bonds_accepted": 1}, {"atoms": "Si2–O1", "group": "OH", "length_ang": 1.744, "bond_order": 0.58, "charge": -0.9, "hydrogen_bonds_accepted": 1, "angle_from_the_leaving_atom": 91}, {"atoms": "Si2–F3", "group": "F", "length_ang": 1.693, "bond_order": 0.52, "charge": -0.65, "hydrogen_bonds_accepted": 0, "angle_from_the_leaving_atom": 175}, {"atoms": "Si2–F4", "group": "F", "length_ang": 1.706, "bond_order": 0.49, "charge": -0.62, "hydrogen_bonds_accepted": 1, "angle_from_the_leaving_atom": 89}, {"atoms": "Si2–F7", "group": "F", "length_ang": 1.735, "bond_order": 0.47, "charge": -0.61, "hydrogen_bonds_accepted": 1, "angle_from_the_leaving_atom": 86}, {"atoms": "Si2–F8", "group": "F", "length_ang": 1.706, "bond_order": 0.49, "charge": -0.63, "hydrogen_bonds_accepted": 0, "angle_from_the_leaving_atom": 87}], "other_changing_bonds": [{"atoms": "O5–H27", "length_ang": 1.225, "bond_order": 0.4}, {"atoms": "O11–H27", "length_ang": 1.192, "bond_order": 0.43}]}, {"point": "intermediate 4", "what": "an adduct", "molecules": "Si₂H₅O₂F₄⁻ + NH₄⁺ + 3 H₂O", "free_energy_at_25_C_kJ_per_mol": {"ωB97M-V": -1.2, "PBE0-D3(BJ)": 11.9, "r²SCAN-D4": -3.7, "LC-ωPBE-D3(BJ)": 7.1, "ωB97M-V in C-PCM": 4.8}, "energy_without_thermal_terms_by_ωB97M-V_kJ_per_mol": -79.3, "centre": "Si2", "centre's_charge": 1.97, "centre's_neighbours": [{"atoms": "Si2–O5", "group": "OH(Si), which leaves", "length_ang": 1.94, "bond_order": 0.36, "charge": -0.85, "hydrogen_bonds_accepted": 0}, {"atoms": "Si2–O1", "group": "OH", "length_ang": 1.73, "bond_order": 0.59, "charge": -0.9, "hydrogen_bonds_accepted": 1, "angle_from_the_leaving_atom": 90}, {"atoms": "Si2–F3", "group": "F", "length_ang": 1.68, "bond_order": 0.54, "charge": -0.64, "hydrogen_bonds_accepted": 0, "angle_from_the_leaving_atom": 175}, {"atoms": "Si2–F4", "group": "F", "length_ang": 1.697, "bond_order": 0.49, "charge": -0.61, "hydrogen_bonds_accepted": 1, "angle_from_the_leaving_atom": 88}, {"atoms": "Si2–F7", "group": "F", "length_ang": 1.722, "bond_order": 0.49, "charge": -0.61, "hydrogen_bonds_accepted": 1, "angle_from_the_leaving_atom": 85}, {"atoms": "Si2–F8", "group": "F", "length_ang": 1.698, "bond_order": 0.5, "charge": -0.63, "hydrogen_bonds_accepted": 0, "angle_from_the_leaving_atom": 85}]}, {"point": "saddle 5", "what": "Between the two ends of its descents, Si2–O5 breaks.", "unstable_mode_per_cm": "58i", "that_mode_mostly_changes": ["Si2–O5"], "free_energy_at_25_C_kJ_per_mol": {"ωB97M-V": 2.7, "PBE0-D3(BJ)": 14.1, "r²SCAN-D4": 2.7, "LC-ωPBE-D3(BJ)": 12.1, "ωB97M-V in C-PCM": 7.5}, "energy_without_thermal_terms_by_ωB97M-V_kJ_per_mol": -66.7, "centre": "Si2", "centre's_charge": 2.03, "centre's_neighbours": [{"atoms": "Si2–O5", "group": "OH(Si), which leaves", "length_ang": 2.779, "bond_order": 0.08, "charge": -0.9, "hydrogen_bonds_accepted": 0}, {"atoms": "Si2–O1", "group": "OH", "length_ang": 1.688, "bond_order": 0.66, "charge": -0.88, "hydrogen_bonds_accepted": 1, "angle_from_the_leaving_atom": 78}, {"atoms": "Si2–F3", "group": "F", "length_ang": 1.697, "bond_order": 0.5, "charge": -0.61, "hydrogen_bonds_accepted": 1, "angle_from_the_leaving_atom": 85}, {"atoms": "Si2–F4", "group": "F", "length_ang": 1.653, "bond_order": 0.58, "charge": -0.61, "hydrogen_bonds_accepted": 0, "angle_from_the_leaving_atom": 73}, {"atoms": "Si2–F7", "group": "F", "length_ang": 1.679, "bond_order": 0.54, "charge": -0.64, "hydrogen_bonds_accepted": 0, "angle_from_the_leaving_atom": 83}, {"atoms": "Si2–F8", "group": "F", "length_ang": 1.636, "bond_order": 0.58, "charge": -0.61, "hydrogen_bonds_accepted": 0, "angle_from_the_leaving_atom": 175}]}, {"point": "the products' complex", "molecules": "SiHOF₄⁻ + SiH₄O + NH₄⁺ + 3 H₂O", "free_energy_at_25_C_kJ_per_mol": {"ωB97M-V": -15.1, "PBE0-D3(BJ)": -8.8, "r²SCAN-D4": -17.3, "LC-ωPBE-D3(BJ)": -5.8, "ωB97M-V in C-PCM": -11.6}, "energy_without_thermal_terms_by_ωB97M-V_kJ_per_mol": -86.8, "centre": "Si2", "centre's_charge": 2.04, "centre's_neighbours": [{"atoms": "Si2–O5", "group": "OH(Si), which leaves", "length_ang": 3.731, "bond_order": 0, "charge": -0.9, "hydrogen_bonds_accepted": 1}, {"atoms": "Si2–O1", "group": "OH", "length_ang": 1.656, "bond_order": 0.71, "charge": -0.89, "hydrogen_bonds_accepted": 1}, {"atoms": "Si2–F3", "group": "F", "length_ang": 1.708, "bond_order": 0.51, "charge": -0.62, "hydrogen_bonds_accepted": 1}, {"atoms": "Si2–F4", "group": "F", "length_ang": 1.643, "bond_order": 0.58, "charge": -0.6, "hydrogen_bonds_accepted": 0}, {"atoms": "Si2–F7", "group": "F", "length_ang": 1.686, "bond_order": 0.52, "charge": -0.63, "hydrogen_bonds_accepted": 0}, {"atoms": "Si2–F8", "group": "F", "length_ang": 1.635, "bond_order": 0.6, "charge": -0.6, "hydrogen_bonds_accepted": 0}], "imaginary_modes_counted_as_real_per_cm": ["4i"]}], "barrier": {"at_25_C_kJ_per_mol": {"ωB97M-V": 38.2, "PBE0-D3(BJ)": 47.3, "r²SCAN-D4": 36.8, "LC-ωPBE-D3(BJ)": 43.6, "ωB97M-V in C-PCM": 42.0}, "range_over_the_methods_kJ_per_mol": 10.5, "that_range_as_percent_of_ωB97M-V's_barrier": 28, "by_ωB97M-V_it_runs": "from intermediate 1 to saddle 2", "its_parts_by_ωB97M-V_kJ_per_mol": {"energy_in_a_vacuum": 88.3, "the_continuum": -56.2, "zero_point_energy": 0.3, "thermal_enthalpy": -3.3, "minus_T_times_entropy": 9.1}, "the_same_rise_by_the_structures'_B3LYP-D4_kJ_per_mol": 46.5}, "rates": [{"celsius": 25, "barrier_by_ωB97M-V_kJ_per_mol": 38.2, "log10_of_the_rate_per_second_with_1_mol_per_L_of_etchant_with_its_parts_together": {"ωB97M-V": 6.1, "PBE0-D3(BJ)": 4.5, "r²SCAN-D4": 6.3, "LC-ωPBE-D3(BJ)": 5.1, "ωB97M-V in C-PCM": 5.4}}, {"celsius": 80, "barrier_by_ωB97M-V_kJ_per_mol": 43.6, "log10_of_the_rate_per_second_with_1_mol_per_L_of_etchant_with_its_parts_together": {"ωB97M-V": 6.4, "PBE0-D3(BJ)": 4.8, "r²SCAN-D4": 7.2, "LC-ωPBE-D3(BJ)": 5.2, "ωB97M-V in C-PCM": 5.7}}], "another_path": {"mechanism": "associative: the centre takes a new group, and the bond breaks afterwards", "points": ["the reactants' complex", "saddle 1", "intermediate 1", {"point": "saddle 6", "what": "Between the two ends of its descents, Si2–F7 forms and H26 moves from F7 to O12.", "unstable_mode_per_cm": "158i", "that_mode_mostly_changes": ["Si2–F7", "O12–H26", "F7–H26"], "free_energy_at_25_C_kJ_per_mol": {"ωB97M-V": 33.9, "PBE0-D3(BJ)": 43.2, "r²SCAN-D4": 26.6, "LC-ωPBE-D3(BJ)": 40.4, "ωB97M-V in C-PCM": 38.2}, "energy_without_thermal_terms_by_ωB97M-V_kJ_per_mol": -37.4, "centre": "Si2", "centre's_charge": 1.96, "centre's_neighbours": [{"atoms": "Si2–O5", "group": "O(Si), which leaves", "length_ang": 1.709, "bond_order": 0.58, "charge": -1.02, "hydrogen_bonds_accepted": 1}, {"atoms": "Si2–O1", "group": "OH", "length_ang": 1.724, "bond_order": 0.6, "charge": -0.88, "hydrogen_bonds_accepted": 1, "angle_from_the_leaving_atom": 98}, {"atoms": "Si2–F3", "group": "F", "length_ang": 1.679, "bond_order": 0.52, "charge": -0.64, "hydrogen_bonds_accepted": 0, "angle_from_the_leaving_atom": 97}, {"atoms": "Si2–F4", "group": "F", "length_ang": 1.687, "bond_order": 0.53, "charge": -0.64, "hydrogen_bonds_accepted": 0, "angle_from_the_leaving_atom": 98}, {"atoms": "Si2–F7", "group": "FH", "length_ang": 2.178, "bond_order": 0.22, "charge": -0.53, "hydrogen_bonds_accepted": 0, "angle_from_the_leaving_atom": 177}, {"atoms": "Si2–F8", "group": "F", "length_ang": 1.687, "bond_order": 0.53, "charge": -0.62, "hydrogen_bonds_accepted": 0, "angle_from_the_leaving_atom": 96}], "other_changing_bonds": [{"atoms": "F7–H26", "length_ang": 1.094, "bond_order": 0.45}, {"atoms": "O12–H26", "length_ang": 1.268, "bond_order": 0.36}]}, "intermediate 3", "saddle 4", "intermediate 4", "saddle 5", "the products' complex"], "barrier_at_25_C_kJ_per_mol": {"ωB97M-V": 40.0, "PBE0-D3(BJ)": 47.5, "r²SCAN-D4": 37.4, "LC-ωPBE-D3(BJ)": 43.5, "ωB97M-V in C-PCM": 43.4}}, "net_reaction": {"about": "That bond's reaction with the neutral reagent, between separate molecules in the continuum with no explicit water, each at 1 mol/L but for water, which is pure. Against eight measured equilibria, ωB97M-V's net reactions are 28 kJ/mol (109%) too favourable for the four in which HF replaces a borate's OH, and 6 (47%) off on average for the rest. Against the NBS tables (Wagman et al., J. Phys. Chem. Ref. Data 11, Suppl. 2, 1982), ωB97M-V in SMD hydrates a lone HF 14 kJ/mol (43%) too weakly, and a water 4 kJ/mol (16%) too strongly, which by itself makes the side with HF too high.", "smiles": "F + O[Si](F)(F)O[SiH3] >> O[SiH3] + O[Si](F)(F)F", "free_energy_at_25_C_kJ_per_mol": {"ωB97M-V": -18.7, "PBE0-D3(BJ)": -17.5, "r²SCAN-D4": -22.7, "LC-ωPBE-D3(BJ)": -14.8, "CCSD(T)": -18.5, "ωB97M-V in C-PCM": -15.3}, "energy_without_thermal_terms_by_ωB97M-V_kJ_per_mol": -12.4}, "other_saddles_or_held_points": {"about": "These are the structures' own B3LYP-D4 energies, with no thermal terms, above the reactants' complex. None is on the paths above.", "list": [{"between": ["the products' complex", "intermediate 2"], "is_a_saddle": true, "energy_kJ_per_mol": 30.5, "changing_bonds_ang": ["O–H 1.68", "Si–O 1.93", "O–H 1.23", "O–H 1.20"]}, {"between": ["intermediate 4", "intermediate 1"], "is_a_saddle": true, "energy_kJ_per_mol": 36.2, "changing_bonds_ang": ["Si–F 2.30", "F–H 1.19", "O–H 1.02", "O–H 1.16"]}]}, "starts_in_the_search": 9865, "series": ["Si–OSiH₃, with OH or F on the centre, in which what changes is the number of F groups on the centre", "Si(OH)F₂–OSiH₃ with each etchant"], "structures_ang": {"the separate cluster": ["O -1.799 0.250 1.042", "Si -0.204 0.268 1.256", "F 0.288 1.692 1.790", "F 0.234 -0.749 2.408", "O 0.548 -0.094 -0.092", "Si 0.784 -0.392 -1.704", "H -2.414 0.453 1.764", "H -0.520 -0.711 -2.328", "H 1.712 -1.537 -1.819", "H 1.371 0.819 -2.318"], "the reactants' complex": ["O -1.040 1.368 0.265", "Si -2.220 0.302 0.104", "F -1.974 -0.641 -1.171", "F -3.606 1.026 -0.242", "O -2.436 -0.582 1.405", "Si -2.070 -1.477 2.747", "F 2.220 1.271 -2.026", "F 3.308 1.455 0.011", "N 0.935 -1.129 -2.009", "O 0.631 -1.793 0.684", "O 0.020 2.661 -1.680", "O 1.288 0.650 1.709", "H -0.658 1.889 -0.528", "H -1.888 -2.890 2.354", "H -3.220 -1.355 3.671", "H -0.849 -0.943 3.386", "H 2.833 1.377 -0.920", "H 1.449 -1.831 -2.551", "H 1.166 -2.513 1.049", "H -0.003 -1.020 -2.408", "H 1.442 -0.212 -2.050", "H 0.850 -1.441 -1.009", "H 0.946 -0.971 1.139", "H 0.857 2.167 -1.884", "H -0.506 2.632 -2.494", "H 2.034 0.968 1.160", "H 0.490 1.031 1.289"], "saddle 1": ["O -0.244 1.656 1.103", "Si -1.407 0.662 1.632", "F -2.034 1.667 2.773", "F -0.996 -0.494 2.686", "O -2.765 0.400 0.785", "Si -3.344 -0.229 -0.627", "F -0.553 -0.776 0.307", "F -0.914 -3.133 0.764", "N 2.144 -0.917 1.110", "O 1.037 1.710 -1.284", "O 3.420 1.296 -0.030", "O 0.364 -0.731 -2.239", "H 0.199 1.558 0.223", "H -3.287 -1.708 -0.605", "H -4.755 0.208 -0.737", "H -2.575 0.290 -1.782", "H -0.788 -2.179 0.590", "H 2.688 -0.116 0.698", "H 2.570 -1.806 0.827", "H 1.161 -0.881 0.779", "H 2.158 -0.853 2.134", "H 0.769 2.466 -1.828", "H 0.804 0.896 -1.799", "H 2.644 1.547 -0.587", "H 4.128 1.083 -0.657", "H -0.367 -0.760 -2.875", "H -0.058 -0.856 -1.361"], "intermediate 1": ["O -1.590 -1.252 1.217", "Si -1.925 -0.805 -0.359", "F -2.635 -2.326 -0.682", "F -1.274 0.731 -0.012", "O -0.806 -1.015 -1.578", "Si -0.599 -2.226 -2.697", "F 2.466 -0.869 1.044", "F -3.347 -0.086 -0.738", "N 1.567 0.577 -1.142", "O 0.584 2.190 2.865", "O 0.650 -0.468 2.505", "O 0.350 2.867 0.200", "H -1.842 -2.160 1.442", "H -1.792 -2.357 -3.565", "H 0.565 -1.815 -3.517", "H -0.301 -3.520 -2.042", "H 2.190 0.633 -1.953", "H 2.024 0.042 -0.373", "H 1.635 -0.694 1.715", "H -0.194 -0.726 2.050", "H 0.687 0.088 -1.398", "H 0.564 2.554 1.948", "H 1.411 2.514 3.253", "H 0.604 0.517 2.663", "H 1.335 1.527 -0.802", "H 0.123 3.758 -0.109", "H -0.451 2.323 0.066"], "saddle 2": ["O -0.049 0.964 0.957", "Si -1.243 0.679 -0.238", "F 0.000 0.188 -1.285", "F -2.364 1.583 0.632", "O -1.727 -0.874 0.258", "Si -2.958 -1.854 -0.218", "F -0.651 2.693 -1.005", "F -2.255 0.782 -1.575", "N 0.488 -1.999 1.592", "O 2.551 1.335 0.469", "O 2.173 -1.298 -0.595", "O 1.670 2.939 -1.410", "H -0.398 1.415 1.738", "H -2.920 -3.053 0.656", "H -4.274 -1.185 -0.065", "H -2.801 -2.288 -1.629", "H 1.225 -1.872 0.865", "H -0.404 -1.613 1.207", "H 0.380 -2.993 1.818", "H 2.802 0.478 0.075", "H 0.747 -1.483 2.439", "H 1.602 1.185 0.735", "H 1.959 3.851 -1.244", "H 2.493 -1.930 -1.256", "H 1.418 -0.831 -1.012", "H 0.404 2.821 -1.188", "H 2.130 2.359 -0.720"], "intermediate 2": ["O 0.452 1.804 0.474", "Si -0.178 1.586 -1.329", "F -0.772 1.437 -2.893", "F -1.132 2.943 -0.997", "O 0.851 0.192 -1.422", "Si 2.416 0.053 -1.896", "F -1.430 0.586 -0.715", "F 1.090 2.597 -1.829", "N -0.403 -2.154 -0.662", "O 1.230 -0.267 1.835", "O -1.096 -1.655 2.051", "O -2.756 0.444 1.629", "H -0.128 2.336 1.041", "H 2.622 0.485 -3.302", "H 2.760 -1.389 -1.796", "H 3.342 0.815 -1.020", "H -0.700 -2.072 0.334", "H -1.223 -2.334 -1.249", "H 1.592 -0.007 2.696", "H 0.054 -1.257 -0.964", "H 0.255 -2.934 -0.762", "H 0.740 0.985 1.002", "H 0.433 -0.819 2.036", "H -1.366 -2.284 2.737", "H -1.780 -0.936 2.032", "H -2.569 1.212 2.190", "H -2.304 0.634 0.777"], "saddle 3": ["O 0.302 -2.603 -0.020", "Si 0.980 -1.280 0.958", "F 2.467 -2.106 1.114", "F 1.513 -0.541 -0.473", "O -0.541 -0.334 0.869", "Si -1.728 -0.230 1.994", "F 1.674 0.031 1.877", "F 0.423 -2.009 2.405", "N 1.003 2.407 0.670", "O -0.665 -1.947 -2.238", "O -1.203 0.303 -1.556", "O 0.712 2.122 -2.196", "H -0.276 -3.186 0.491", "H -2.440 -1.517 2.207", "H -1.237 0.264 3.306", "H -2.720 0.752 1.480", "H 0.943 2.282 -0.361", "H 1.698 3.130 0.884", "H 1.271 1.509 1.130", "H -0.963 -0.820 -1.998", "H 0.090 2.711 1.024", "H -0.276 -2.288 -1.316", "H -1.470 -2.459 -2.420", "H -0.535 0.951 -1.896", "H 0.450 2.925 -2.675", "H 1.482 1.777 -2.677", "H -0.956 0.155 -0.583"], "intermediate 3": ["O -2.064 -1.038 -0.026", "Si -1.418 0.267 -1.009", "F -0.097 -0.719 -1.533", "F -2.669 1.341 -0.544", "O -0.457 0.812 0.406", "Si -1.016 1.767 1.634", "F -0.727 1.547 -1.962", "F -2.325 -0.235 -2.359", "N -0.277 -2.168 1.635", "O 2.023 0.678 0.208", "O 1.931 -1.890 -0.264", "O 1.944 1.814 -2.094", "H -2.581 -1.667 -0.547", "H 0.092 1.840 2.623", "H -1.326 3.149 1.194", "H -2.201 1.182 2.305", "H 0.621 -2.215 1.123", "H -1.019 -1.744 0.990", "H -0.554 -3.112 1.926", "H 2.217 -0.299 0.062", "H -0.161 -1.586 2.471", "H 0.968 0.717 0.335", "H 2.182 2.754 -2.115", "H 2.578 -2.453 -0.716", "H 1.231 -1.675 -0.920", "H 0.958 1.787 -2.131", "H 2.151 1.146 -0.693"], "saddle 4": ["O 1.194 -2.194 0.603", "Si 1.307 -0.526 1.100", "F 2.952 -0.643 1.485", "F 1.663 -0.103 -0.514", "O -0.499 -0.250 0.743", "Si -1.705 -0.237 1.892", "F 1.364 1.155 1.525", "F 0.852 -0.899 2.701", "N -0.118 2.899 0.011", "O 0.114 -2.778 -1.757", "O -1.244 -0.560 -1.534", "O 0.404 1.391 -2.358", "H 0.911 -2.777 1.320", "H -1.891 -1.561 2.528", "H -1.455 0.797 2.920", "H -2.945 0.109 1.153", "H 1.090 0.896 -1.861", "H -1.110 2.908 0.271", "H 0.245 3.857 0.045", "H -0.801 -1.439 -1.765", "H 0.418 2.289 0.665", "H 0.532 -2.633 -0.857", "H -0.403 -3.595 -1.677", "H -0.775 0.139 -2.059", "H -0.012 2.515 -0.951", "H 0.792 1.624 -3.215", "H -0.878 -0.385 -0.414"], "intermediate 4": ["O 1.181 -2.191 0.630", "Si 1.354 -0.535 1.098", "F 2.986 -0.656 1.475", "F 1.651 -0.140 -0.525", "O -0.530 -0.238 0.744", "Si -1.743 -0.266 1.914", "F 1.385 1.144 1.481", "F 0.854 -0.860 2.688", "N -0.104 2.931 -0.006", "O 0.131 -2.835 -1.755", "O -1.339 -0.570 -1.626", "O 0.433 1.440 -2.352", "H 0.911 -2.766 1.358", "H -1.865 -1.604 2.529", "H -1.471 0.772 2.927", "H -2.986 0.056 1.177", "H 1.072 0.894 -1.847", "H -1.098 2.931 0.244", "H 0.252 3.892 0.029", "H -0.873 -1.426 -1.821", "H 0.429 2.328 0.654", "H 0.525 -2.659 -0.855", "H -0.363 -3.663 -1.662", "H -0.850 0.115 -2.131", "H 0.020 2.539 -0.966", "H 0.890 1.722 -3.158", "H -0.850 -0.355 -0.244"], "saddle 5": ["O -0.048 1.235 -1.932", "Si -0.847 -0.225 -2.218", "F -1.693 0.068 -0.776", "F -1.061 -1.840 -1.937", "O 1.220 -1.024 -0.541", "Si 2.578 -0.092 -0.424", "F 0.250 -0.614 -3.428", "F -2.102 0.117 -3.210", "N -0.399 2.460 0.532", "O 0.019 -1.828 1.732", "O -2.584 -1.805 1.004", "O 0.285 0.750 2.659", "H -0.230 2.019 -0.405", "H 2.321 1.207 0.246", "H 3.636 -0.801 0.342", "H 3.049 0.153 -1.806", "H 0.155 3.319 0.614", "H 0.807 -1.370 0.292", "H -1.392 2.700 0.617", "H 0.656 1.443 -2.562", "H -0.134 1.801 1.304", "H 0.312 -2.613 2.219", "H -0.947 -1.954 1.538", "H -2.381 -1.185 0.273", "H -2.911 -2.608 0.571", "H 1.213 0.885 2.906", "H 0.228 -0.198 2.393"], "the products' complex": ["O 1.384 -0.974 0.151", "Si 0.642 -2.248 -0.600", "F 0.016 -2.861 0.866", "F -0.897 -2.069 -1.147", "O 1.586 1.315 -1.180", "Si 1.179 1.379 -2.786", "F 1.226 -1.712 -2.088", "F 1.383 -3.686 -0.840", "N -2.187 0.365 0.131", "O -1.723 -1.292 2.377", "O 0.598 0.206 2.512", "O -0.113 2.201 0.766", "H 1.582 0.425 -0.725", "H 1.170 2.820 -3.132", "H -0.170 0.811 -3.031", "H 2.172 0.680 -3.636", "H -1.502 1.138 0.281", "H -2.156 -0.266 0.969", "H -1.926 -0.178 -0.700", "H -0.955 -0.737 2.640", "H -3.129 0.749 0.006", "H 1.153 -0.749 1.083", "H -1.292 -2.025 1.896", "H 1.206 0.447 3.227", "H 0.393 1.042 2.028", "H -0.183 3.158 0.897", "H 0.539 2.063 0.036"], "saddle 6": ["O 0.103 1.040 0.685", "Si -1.175 0.814 -0.449", "F -0.106 -0.059 -1.406", "F -2.067 2.033 0.301", "O -1.920 -0.524 0.311", "Si -3.345 -1.290 0.026", "F -0.302 2.503 -1.510", "F -2.248 0.885 -1.749", "N 0.036 -1.874 1.810", "O 2.611 0.768 -0.013", "O 2.429 -1.966 0.329", "O 1.966 2.229 -2.111", "H -0.107 1.686 1.372", "H -3.500 -2.323 1.079", "H -4.494 -0.352 0.097", "H -3.357 -1.961 -1.299", "H 0.913 -1.936 1.236", "H -0.707 -1.369 1.273", "H -0.287 -2.816 2.052", "H 3.198 1.184 0.637", "H 0.235 -1.359 2.674", "H 1.674 0.897 0.334", "H 2.425 3.085 -2.130", "H 2.587 -1.009 0.141", "H 2.326 -2.380 -0.541", "H 0.748 2.392 -1.796", "H 2.366 1.704 -1.352"]}, "run_times": ["search by a learned potential (OrbMol-v2) plus a model of solvation (27 atoms): 1,182 s on 32 vCPUs (Intel Xeon).", "convergence of saddles, with the descents to their ends, by B3LYP-D4 in C-PCM water, in PySCF, 8 runs (27 atoms): 325 to 1,095 s each on 8 vCPUs (AMD EPYC).", "relaxation of the lowest candidates by B3LYP-D4 in C-PCM water, in PySCF, 7 runs (27 atoms): 35 to 471 s each on 8 vCPUs (AMD EPYC, Intel Xeon).", "vibrations by B3LYP-D4 in C-PCM water, in PySCF, 13 runs (17 to 27 atoms): 161 to 1,174 s each on 16 vCPUs (AMD EPYC, Intel Xeon).", "search by a learned potential (OrbMol-v2) plus a model of solvation, 4 runs (2 to 10 atoms): 11 to 237 s each on 4 vCPUs (AMD EPYC, Intel Xeon).", "relaxation of the lowest candidates by B3LYP-D4 in C-PCM water, in PySCF, 5 runs (2 to 17 atoms): 12 to 294 s each on 4 vCPUs (AMD EPYC).", "vibrations by B3LYP-D4 in C-PCM water, in PySCF, 4 runs (2 to 10 atoms): 7 to 150 s each on 4 vCPUs (AMD EPYC, Intel Xeon).", "search by a learned potential (OrbMol-v2) plus a model of solvation (17 atoms): 483 s on 16 vCPUs (AMD EPYC).", "def2-TZVPD single points in PySCF, in four functionals in SMD water, and in ωB97M-V also in C-PCM and a vacuum, 17 runs (2 to 27 atoms): 11 to 1,365 s each on 4 vCPUs (AMD EPYC, Intel Xeon)."]}